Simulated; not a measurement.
{"formula": "Y4Pt2Zn", "space_group": "R-3m", "property": "plasma frequency and Fermi velocity", "method": {"name": "r²SCAN", "program": "The DFT code and BoltzTraP2 26.3.1", "known_error": "In our tests on 28 metals, its plasma frequencies missed the measured ones by 13% in the median and were mostly too high, most of all in the magnets Fe and FeSn, at 1.7 and 2.6 times the measured."}, "notes": ["BoltzTraP2 interpolated the bands from 132 irreducible k-points. The sums over the Fermi surface are at 300 K, without spin–orbit coupling. The plasma frequency is Drude's, unscreened. All electrons are taken to have one mean free path λ, which isn't calculated. Correlations that make electrons heavier are left out."], "values": {"plasma_frequency_eV": 3.49, "rms_fermi_velocity_1e5_m_per_s": 4.63, "resistivity_times_mean_free_path_1e-16_ohm_m2": 19.5, "lowest_plasma_frequency_eV": 3.41, "highest_plasma_frequency_eV": 3.63, "resistivity_times_mean_free_path_along_best_axis_1e-16_ohm_m2": 18.0, "resistivity_times_mean_free_path_along_worst_axis_1e-16_ohm_m2": 20.3}, "structure": {"cell": {"a": 4.91, "c": 24.081}, "sites": [["Y", "6c", 0, 0, 0.1268], ["Y", "6c", 0, 0, 0.3778], ["Pt", "6c", 0, 0, 0.2492], ["Zn", "3a", 0, 0, 0]], "relaxed_in": "r²SCAN", "starting_structure": "a calculated one from the Alexandria database"}, "ground_state": {"method": "r²SCAN", "program": "dft", "energy_above_hull_meV_per_atom": 46, "magnetic_order": "none"}, "notes_on_the_results": {"notes": ["The plasma frequency is 3.41 eV in the ab plane and 3.63 along c, with a root mean square of 3.49. On their own k-mesh, these sums have 0.52 states per eV and atom at the Fermi level.", "The resistivity times λ is 20.3 × 10⁻¹⁶ Ω m² in the ab plane and 18.0 along c, with a harmonic mean of 19.5."]}, "run_times": {"this_property": ["r²SCAN single point with band energies, 2 runs (7 atoms, 256 k-points): 13 s (bands at 58 k-points) and 17 s (bands at 132 k-points) on 4 vCPUs (AMD EPYC).", "r²SCAN single point with band energies (7 atoms, 256 k-points, bands at 320 k-points): 11 s on 16 vCPUs (AMD EPYC).", "BoltzTraP2, band interpolation and Boltzmann transport, 2 runs (7 atoms, 5 bands): 2 s (58 irreducible k-points) and 2 s (132 irreducible k-points) on 4 vCPUs (AMD EPYC).", "Together these used 5.2 vCPU-minutes."]}}